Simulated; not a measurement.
{"material": "amorphous Ge₁₆Si₁₁P₆Se₆₇", "nominal_atomic_percent": {"Ge": 16.0, "P": 6.0, "Se": 67.0, "Si": 11.0}, "how_its_cells_were_made": "A learned potential (a NEP) cooled 6 melts of about 100 atoms (starting temperature 1200 K) at 0.7 K/ps, under 0.3 GPa, and another, PET-MAD, annealed them. VASP, in r²SCAN+rVV10 without spin, then relaxed each glass's atoms and volume at 0 K. The melts were cooled under a load, which was chosen to bring six trial glasses near their measured densities. So fast a quench leaves more disorder than a real glass has, and the composition may really crystallise or unmix.", "cell": "Number 4 of 6. One cell's values scatter about the glass's.", "atoms_in_the_cell": {"Ge": 16, "P": 6, "Se": 67, "Si": 11}, "structure": {"method": "A learned potential's quench, last relaxed in r²SCAN+rVV10 by our DFT code.", "cubic_cell_side_angstrom": 14.782, "positions_angstrom": {"Ge": [[3.14, 3.85, 11.0], [2.17, 2.58, 1.94], [6.35, 5.22, 2.79], [13.94, 12.96, 10.83], [14.75, 5.89, 8.88], [0.18, 5.6, 2.74], [5.35, 13.17, 1.84], [10.42, 0.03, 5.54], [0.83, 10.54, 5.69], [13.45, 2.55, 2.29], [5.36, 13.53, 8.42], [4.26, 10.78, 14.18], [12.3, 0.28, 3.96], [8.47, 5.81, 5.57], [3.32, 5.81, 0.78], [8.49, 2.78, 3.91]], "P": [[11.75, 13.24, 9.9], [0.64, 9.54, 8.96], [11.05, 14.4, 11.69], [2.11, 12.24, 3.32], [5.88, 8.14, 14.19], [8.56, 13.77, 0.53]], "Se": [[7.88, 12.77, 13.34], [4.36, 11.77, 3.47], [7.57, 12.37, 2.08], [6.3, 3.08, 9.96], [6.23, 3.46, 4.4], [14.41, 4.69, 10.93], [1.64, 4.02, 3.73], [14.03, 1.81, 4.47], [13.33, 10.39, 6.35], [3.65, 3.5, 0.32], [8.42, 0.44, 4.34], [6.58, 6.74, 8.62], [2.6, 3.72, 8.69], [13.13, 12.88, 3.56], [5.36, 0.71, 2.38], [10.44, 12.51, 6.16], [12.81, 4.81, 2.15], [13.62, 4.61, 7.17], [4.02, 6.86, 13.55], [4.44, 11.36, 8.47], [6.14, 14.14, 10.57], [2.28, 6.0, 8.27], [13.41, 1.77, 9.62], [9.94, 3.95, 5.37], [1.76, 12.73, 5.55], [10.52, 1.26, 7.55], [6.37, 9.34, 5.83], [3.21, 0.88, 3.29], [9.07, 9.32, 0.03], [13.8, 14.15, 6.95], [1.23, 10.09, 3.42], [14.38, 14.46, 12.66], [5.34, 4.6, 11.52], [3.24, 1.53, 11.59], [5.61, 9.71, 12.53], [4.37, 6.5, 2.78], [12.98, 6.34, 5.75], [13.74, 8.02, 9.08], [6.86, 3.99, 0.85], [8.92, 4.23, 12.96], [1.57, 5.24, 12.11], [1.92, 9.0, 7.13], [10.61, 12.73, 0.56], [14.02, 10.78, 11.77], [8.46, 7.59, 11.39], [11.51, 1.25, 1.92], [11.56, 7.05, 12.93], [8.01, 6.76, 3.43], [1.12, 6.67, 0.84], [5.08, 9.45, 1.15], [0.29, 1.93, 0.67], [8.05, 10.16, 8.82], [2.17, 8.89, 10.55], [9.44, 1.11, 10.99], [0.06, 7.12, 4.57], [9.01, 3.39, 1.64], [9.63, 7.52, 6.69], [12.22, 2.72, 13.06], [4.35, 13.13, 14.48], [4.15, 0.71, 7.98], [6.96, 13.1, 6.73], [6.41, 5.3, 6.7], [1.95, 10.23, 14.03], [2.45, 12.7, 11.29], [10.56, 10.65, 11.95], [1.07, 13.16, 9.41], [10.78, 4.66, 10.06]], "Si": [[7.65, 8.38, 7.48], [9.93, 8.63, 12.81], [1.52, 10.67, 11.85], [6.43, 10.98, 7.4], [9.55, 11.35, 13.86], [4.93, 1.24, 10.1], [12.82, 1.0, 11.72], [10.4, 3.07, 11.69], [12.28, 0.15, 8.49], [12.68, 12.47, 5.75], [9.93, 5.9, 11.78]]}}, "density": {"method": "The volume that VASP's r²SCAN+rVV10 gave after the learned potential's quench.", "known_error": "It was about 4% under the measured density in 32 chalcogenide glasses and films.", "g_per_cm3": 3.57}, "thermal_conductivity": {"method": "Calculated by the harmonic theory of Allen and Feldman, in r²SCAN+rVV10 without spin, by our plane-wave PAW DFT code. That relaxed the cell's atoms again at its volume, to 0.003 eV/Å, and found its force constants by perturbation theory, at 300 eV and Γ. They were interpolated to 4×4×4 wavevectors, with the long-ranged forces of the Born charges. A mode's diffusivity sums its couplings to the others by the heat flux, and we gave that sum's delta function a Gaussian's standard deviation of 0.45 meV, which is four spacings of the lower half of the modes. The modes have Bose–Einstein statistics, and the structure is frozen at every temperature. Anharmonicity, the long free paths of sound waves, any electrons' heat and a film's interfaces are left out.", "known_error": "It usually reads low, and it failed its check on changes. For about 35 chalcogenide glasses and films at room temperature, it gave a median of about 0.75 of the measured value, and 0.6 to 1.15 for eight in ten. Most bulk selenides read about 0.7, as did Ge₂Sb₂Te₅, the best-measured film, while one laboratory's films and two Te-rich glasses mostly read high. It followed the changes among bulk Ge–Ga–Se glasses, but among like tellurides it did worse than assuming none. Other temperatures are unchecked, and many such glasses soften or crystallise below 600 K.", "at_300_k_w_per_m_k": 0.122, "along_x_y_and_z_at_300_k_w_per_m_k": [0.0991, 0.169, 0.0967], "by_temperature_w_per_m_k": {"100 K": 0.107, "150 K": 0.114, "200 K": 0.118, "250 K": 0.12, "300 K": 0.122, "400 K": 0.123, "500 K": 0.124, "600 K": 0.124}}, "dielectric_response": {"method": "Perturbation theory in r²SCAN+rVV10 by our DFT code, on one shifted k-point, with the ions' part from the harmonic modes at Γ. One soft mode can dominate that part in a cell.", "known_error": "These weren't checked against measurements, and defect levels in a quenched cell's gap can inflate them. In 99 chalcogenide cells the electronic constant was a median 6% above that of a method in VASP, and the static one 9%.", "electronic_dielectric_constant": 5.11, "static_dielectric_constant": 6.52, "mean_born_charges_e": {"Ge": 2.16, "P": 0.75, "Se": -0.94, "Si": 2.17}}, "run_times": ["r²SCAN+rVV10 relaxation, perturbation theory with a field and Allen–Feldman sums in our DFT code (100 atoms): 935 s on 16 vCPUs (AMD EPYC)."]}